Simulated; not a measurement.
{"formula": "Tc2As3", "space_group": "P-1", "property": "optical response and colour of a metal", "method": {"name": "r²SCAN", "program": "our DFT code", "known_error": "In our tests on 21 metals, its reflectance near 633 nm missed the measured one by 4 percentage points in the median, but by 19 to 28 in copper, TiN and AuAl₂, and in an earlier test by 38 in VN."}, "notes": ["The spectrum is that of independent particles, without local fields or spin–orbit coupling. The free electrons' damping isn't calculated, but taken as 0.1 eV. The transitions between bands are smeared by 0.1 eV, and their lifetimes, which would smooth peaks and dips, are left out.", "A reflectance is a flat surface's at normal incidence, and the colour is that of its mirror reflection in daylight. They and ε are means over polarisations. The film is free-standing and has that mean ε, and the sunlight is AM1.5G. The sphere is far smaller than the wavelength, and a value for a range is a mean over photon energy. The dip is the lowest clear local minimum from 390 to 750 nm, and its place is only rough.", "The lowest plasmon is taken as the first energy at which ε₁ rises through zero with an ε₂ under 2, or under 5 if that zero is sharp. The strongest peak of energy loss can lie far higher. Over 8 eV ε₁ often grazes zero, so the plasmon can be many eV wide, and another zero could have counted. Its energy hasn't been tested against measurement."], "structure": {"cell": {"a": 6.653, "b": 6.635, "c": 8.006, "alpha": 95.53, "beta": 101.72, "gamma": 104.57}, "sites": [["Tc", "2i", 0.0302, 0.3634, 0.3649], ["Tc", "2i", 0.1314, 0.0726, 0.8662], ["Tc", "2i", 0.4145, 0.9246, 0.1426], ["Tc", "2i", 0.4102, 0.6254, 0.6251], ["As", "2i", 0.0453, 0.7069, 0.9641], ["As", "2i", 0.128, 0.3468, 0.6789], ["As", "2i", 0.2369, 0.0924, 0.3486], ["As", "2i", 0.2645, 0.935, 0.6156], ["As", "2i", 0.3589, 0.6264, 0.315], ["As", "2i", 0.4668, 0.3085, 0.0486]], "relaxed_in": "r²SCAN", "starting_structure": "a measured one from the Crystallography Open Database"}, "values": {"unscreened_plasma_energy_of_free_electrons_eV": 1.33, "least_unscreened_plasma_energy_over_polarisations_eV": 0.91, "polarisation_of_plasmon_and_onset": "in the direction in which the crystal conducts best", "lowest_plasmon_eV": 21.96, "interband_onset_eV": null, "reflectance_percent": {"450 nm": 47, "550 nm": 46, "633 nm": 47, "650 nm": 47}, "permittivity_at_633_nm": {"ε1": 14, "ε2": 16}, "dip_in_reflectance": {"wavelength_nm": 520, "reflectance_percent": 45}, "interband_ε2": {"0.5 eV": 25, "0.75 eV": 22, "1 eV": 21, "1.25 eV": 21, "1.5 eV": 20, "2 eV": 16, "3 eV": 19, "5 eV": 17}, "colour_CIELAB": {"L*": 73, "a*": 1, "b*": -1, "C*": 1}, "sunlight_absorbed_by_an_opaque_piece_percent": 52, "daylight_through_a_10_nm_film_percent": 25, "width_of_hyperbolic_range_eV": 0.0, "absorption_of_a_small_sphere_in_water_um2_per_um3": {"400 to 700 nm": 7.5, "700 to 1350 nm": 3.3}, "mean_interband_ε2_from_800_to_2500_nm": 22}, "ground_state": {"method": "r²SCAN", "program": "our DFT code", "energy_above_hull_meV_per_atom": 0, "magnetic_order": "none"}, "notes_on_the_results": {"notes": ["The free electrons' plasma energy is 1.33 eV (1.7 at 25° from c, 1.2 at 52° from b and 0.9 at 36° from a). The plasmon is given for light polarised in the direction in which the crystal conducts best. That polarisation's ε₁ first rises through zero at 0.20 eV, but with an ε₂ of 81 that is too damped to count as a plasmon. The lowest zero that is sharp, or has little loss, is the plasmon at 21.96 eV.", "Up to 8 eV, the mean ε₂ of the transitions between bands has a local peak of 22 at 3.7 eV. For light polarised in the direction in which the crystal conducts best, the ε₂ of the transitions between bands is already over 1 at 0.3 eV, the lowest energy that is looked at, so no onset is given. A clear window, in which it stays under 1 just above the plasmon, is looked for only where the plasmon lies under 5 eV.", "At 633 nm, depending on the polarisation, the reflectance runs from 46 to 48%, a contrast of 2 points.", "The absorption of a small sphere of it in water has no strong, clear peak between 0.5 and 5 eV, but rises to 32 μm² per μm³ by 5 eV. The sphere's plasmon needs ε₁ near −3.5 and a small ε₂.", "From 4.04 eV to 4.93 eV, ε₁ is negative for one polarisation and positive for another. But to count as hyperbolic it has to be larger in size than ε₂ in both, and no such range is 0.05 eV wide. Within that stretch it comes nearest at 4.58 eV, where ε is −3.5 + 21i at 47° from c and 3.3 + 20i at 42° from b.", "The remaining notes are on the crystal's structure and ground state.", "An estimate puts this formula's other structure higher. It rests on a stored DFT result in VASP's r²SCAN, shifted by a fit to the scale of our DFT code's r²SCAN. Only the shift depends on a structure that a learned potential relaxed."]}, "run_times": {"this_property": ["Our DFT code, r²SCAN single point with independent-particle optics (20 atoms, 216 k-points, 290 bands, k·p interpolation between the k-points): 4.2 min on 16 vCPUs (AMD EPYC)."]}}